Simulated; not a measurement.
{"title": "Diffusion of Os through hexagonal MoC, by C vacancies", "series": ["Guests in hexagonal MoC, on the C site", "Os in conducting carbides, on a non-metal's site"], "method": "Plane-wave PAW DFT in our DFT code, in a neutral periodic cell of the ideal crystal, of fixed size, at 0 K, with no zero-point energy or spin–orbit coupling. The learned potential PET-OMat-S 1.0 proposed starting structures, and gives none of the values. r²SCAN relaxed them with quicker settings: a 2×2×2 k-mesh, a smearing of 0.2 eV, coarser grids, larger cores for a host's late metals, and plane waves that fade out around 390 eV. r²SCAN's energies are single points at those structures, on a 6×6×6 mesh (interpolated from a coarser one) with that cutoff at 570 eV and a search for lower electronic and magnetic states, and are extrapolated from a smearing of 0.1 eV to none. PBEsol, RPBE and optB86b-vdW gave single points on the coarse mesh, with spin only where r²SCAN has moments and with those structures stretched to each one's own lattice, and take r²SCAN's correction for the mesh.", "search": "The potential found 17 forms and tried 151 paths between them. r²SCAN then made 33 relaxations, screened the saddles that could matter by single points, and made 35 climbing-image elastic bands, from bent starts. No saddle's vibrations were calculated. The search allows one vacancy, within 5.1 Å of the guest, and at most one host atom on a wrong site, so it leaves out clusters of vacancies. This is diffusion through the perfect lattice, while in a real film grain boundaries are often much faster.", "definitions": "The migration barrier is the highest saddle of the lowest path found on which the guest can travel without end, over the defect's lowest form. The pair has to travel as a whole, so the vacancy must also get round the guest, or leave it and come back. A binding energy is positive where the two attract. The activation energies are the highest saddle over the lone guest on its site, with and without the cost of making the vacancy, and hold at low temperature while few guests are paired. But where a vacancy costs less than the binding energy, most guests on these sites are paired in equilibrium, so the one with equilibrium vacancies counts from the pair, and equals the migration barrier. Clusters aren't allowed for. A guest that prefers another sort of site has to pay that difference too. A removed host atom goes to a reservoir at either of two limits. Each is where the host meets that pure element (body-centred cubic Mo; diamond) or, if that comes first, where the other element's vacancies cost nothing. Each method has its own limits, which are named as in r²SCAN. These are outer bounds, which ignore antisites, the host's other compounds and any that the guest would form. A relaxation volume is by how much the defect would swell the crystal at a fixed shape (which the bulk modulus also assumes), and directions are on the conventional cell's three axes.", "known_errors": "Against measurements, the main method's activation energies with equilibrium vacancies, taken at a pure element's chemical potential or midway between the two and not at these records' narrower limits, were 51% off on average (2.25 eV, and at worst 101% too high, for Mo in MoSi₂) for 10 cases in TiC, ZrC, NbC, NiAl, MoSi₂, TiSi₂, CoSi₂ and TiN, and 9 were too high. That misses our mark for the values. The other functionals erred alike. The cell's size and the search's limits explain a part. The rest, which wasn't tested, is probably that real samples are off stoichiometry, and diffuse by clusters of defects or along boundaries. So diffusion in a real film may be many decades faster. The barrier wasn't checked apart from the other terms. In tests, a final mesh 1.6 times as dense moved 9 barriers by 0.01 eV on average (0.4% of their size, and 0.03 eV at most), and 21 vacancies' formation energies by 0.03 eV on average (1.4% of their size, and 0.13 eV at most). Cells of twice the size moved 14 barriers by 0.09 eV on average (3.0% of their size, and 0.39 eV at most), and 12 vacancies' formation energies by 0.07 eV on average (2.3% of their size, and 0.29 eV at most). VASP in our DFT code's place moved 7 barriers by 0.01 eV on average (0.3% of their size, and 0.02 eV at most), and 4 vacancies' formation energies by 0.01 eV on average (0.3% of their size, and 0.02 eV at most). The search can miss a lower path or form. Of 53 routes that a test searched again, twice as hard and with other potentials, 4 ended with a saddle or a resting form over 0.1 eV lower, and 2 with one that much higher, by up to 23% of the barrier. Binding energies are less sure in proportion. The denser mesh moved 7 of them by 0.03 eV on average (9% of their size, and 0.06 eV at most), and the larger cells moved 10 by 0.04 eV (10%, and 0.14 eV at most).", "doubts": ["Some of these results are doubtful; see the notes after them."], "host": {"name": "hexagonal MoC", "structure": "WC type", "space_group": "P-6m2 (187)", "r²SCAN lattice constants, Å": [2.912, 2.912, 2.817], "r²SCAN bulk modulus, GPa": 365, "supercell": "128 sites, at least 11.27 Å from their images", "formation energy, eV per atom": {"r²SCAN": -0.21, "PBEsol": -0.22, "RPBE": -0.18, "optB86b-vdW": -0.22}, "r²SCAN mean Bader charges, e": {"Mo": 1.34, "C": -1.34}, "r²SCAN chemical potentials, in eV from the pure elements'": {"Mo-rich": {"Mo": 0.0, "C": -0.43}, "C-rich": {"Mo": -0.43, "C": 0.0}}}, "values": {"migration barrier, eV": {"r²SCAN": 3.27, "PBEsol": 3.11, "RPBE": 2.93, "optB86b-vdW": 3.15}, "vacancy's formation energy, eV": {"against pure C": {"r²SCAN": 2.1, "PBEsol": 2.12, "RPBE": 1.87, "optB86b-vdW": 2.12}, "Mo-rich": {"r²SCAN": 1.68, "PBEsol": 1.67, "RPBE": 1.5, "optB86b-vdW": 1.67}, "C-rich": {"r²SCAN": 2.1, "PBEsol": 2.12, "RPBE": 1.87, "optB86b-vdW": 2.12}}, "activation energy with equilibrium vacancies, eV": {"Mo-rich": {"r²SCAN": 3.62, "PBEsol": 3.43, "RPBE": 3.15, "optB86b-vdW": 3.44}, "C-rich": {"r²SCAN": 4.05, "PBEsol": 3.88, "RPBE": 3.52, "optB86b-vdW": 3.89}}, "binding energy of the lowest pair, eV": {"r²SCAN": 1.32, "PBEsol": 1.35, "RPBE": 1.28, "optB86b-vdW": 1.38}, "activation energy at a fixed concentration of vacancies, eV": {"r²SCAN": 1.95, "PBEsol": 1.76, "RPBE": 1.65, "optB86b-vdW": 1.77}, "the path's highest hop that moves the guest": {"in which": "the guest moves 0.92 Å", "its top over the lowest pair, eV": {"r²SCAN": 3.27, "PBEsol": 3.11, "RPBE": 2.93, "optB86b-vdW": 3.15}}, "directions": "That barrier is for travel within the (0 0 1) plane or any equivalent. A vacancy that goes further than 5.1 Å from the guest wasn't tried, and might open more directions at that barrier.", "migration barrier in all three dimensions (an upper bound), eV": {"r²SCAN": 4.49, "PBEsol": 4.59, "RPBE": 4.17, "optB86b-vdW": 4.47}, "agreement": "r²SCAN, PBEsol, RPBE and optB86b-vdW put the migration barrier from 2.93 to 3.27 eV, a spread of 10% of r²SCAN's value."}, "rates": {"about": "Each is log₁₀ of a rate in s⁻¹, as ν exp(−E/kT) with that functional's energy. ν is 4.6 THz, the frequency in a sine-shaped well of the limiting hop's r²SCAN height, length and mass. That leaves out the entropy and the number of equivalent hops, which can add two or more decades, and an error of 0.1 eV is 0.75 decades at 400 °C.", "one pair's passages over the highest saddle": {"100 °C": {"r²SCAN": -31.5, "PBEsol": -29.3, "RPBE": -26.9, "optB86b-vdW": -29.9}, "400 °C": {"r²SCAN": -11.8, "PBEsol": -10.6, "RPBE": -9.3, "optB86b-vdW": -10.9}, "800 °C": {"r²SCAN": -2.7, "PBEsol": -1.9, "RPBE": -1.1, "optB86b-vdW": -2.1}}}, "the lowest form, in r²SCAN": {"form": "The guest lies off the sites, 0.84 Å from the nearest. Empty or shared sites: C (0.8 Å from the guest), Mo (1.4 Å from the guest), C (3.3 Å from the guest). An atom of Mo (2.4 Å from the guest) lies off the sites, 2.07 Å from an atom of C.", "guest's nearest atoms' distances, Å": {"C": [2.35, 2.43, 2.46, 3.06], "Mo": [2.38, 2.39, 2.41, 2.42, 2.83, 2.84]}, "guest's Bader charge, e": -0.44, "guest's Bader volume, Å³": 16.0, "guest's moment, μB": 0.0, "relaxation volume, Å³": 12.0, "atoms around the guest (x y z from it, Å)": "C 0.00 0.62 -2.27; Mo 0.31 -1.78 -1.55; Mo 0.00 -1.16 2.09; Mo -1.56 1.58 -0.94; Mo 1.56 1.60 -0.93; C -1.45 -1.88 0.52; C 1.48 -1.90 0.50; Mo 1.46 1.47 1.93; Mo -1.48 1.47 1.93; C -2.94 0.66 0.53; C 2.94 0.67 0.55; Mo -2.89 -1.03 -0.87; Mo 2.93 -1.01 -0.82; C -0.01 0.63 3.33; C -1.58 -1.90 -2.39"}, "the highest saddle, in r²SCAN": {"on a hop in which": "the guest moves 0.92 Å", "guest's nearest atoms' distances, Å": {"Mo": [2.28, 2.3, 2.39, 2.47, 2.59, 2.82], "C": [2.51, 2.54]}, "guest's Bader charge, e": -0.77, "guest's Bader volume, Å³": 17.1, "guest's moment, μB": 0.0, "relaxation volume, Å³": 16.7, "atoms around the guest (x y z from it, Å)": "Mo -1.81 0.45 1.31; Mo 1.91 0.31 1.24; Mo -1.50 0.32 -1.83; Mo 1.70 0.27 -1.77; C 1.58 1.92 -0.29; C 0.14 -0.55 2.47; Mo 0.12 -2.31 1.15; Mo 0.12 -2.25 -1.70; Mo 0.17 2.79 1.15; C -2.90 1.20 -0.29; C 0.13 -0.58 -3.12; C 3.13 -0.57 -0.30; Mo 0.16 2.76 -1.70; C -1.33 -3.08 -0.28; C 1.57 -3.09 -0.28"}, "path": {"about": "Energies here are r²SCAN's with the quicker settings, over form A, which is the lowest with the final ones. These hops can be repeated without end, and each round advances the guest by 2.52 Å along [1 2 0] on average.", "forms": {"A": {"energy, eV": 0.0, "form": "The guest lies off the sites, 0.84 Å from the nearest. Empty or shared sites: C (0.8 Å from the guest), Mo (1.4 Å from the guest), C (3.3 Å from the guest). An atom of Mo (2.4 Å from the guest) lies off the sites, 2.07 Å from an atom of C."}, "B": {"energy, eV": 0.66, "form": "The guest lies off the sites, 1.0 Å from the nearest. Empty sites: C (1.0 Å from the guest), C (2.0 Å from the guest)."}, "C": {"energy, eV": 1.48, "form": "The guest lies off the sites, 0.96 Å from the nearest. Empty sites: C (1.0 Å from the guest), C (4.1 Å from the guest)."}, "D": {"energy, eV": 0.93, "form": "The guest is on a site of C, 0.47 Å from its centre. Empty site: C (2.8 Å from the guest)."}, "E": {"energy, eV": 0.82, "form": "The guest lies off the sites, 0.92 Å from the nearest. Empty sites: C (0.9 Å from the guest), C (3.0 Å from the guest)."}, "F": {"energy, eV": 2.53, "form": "The guest lies off the sites, 0.98 Å from the nearest. Empty or shared sites: C (1.0 Å from the guest), C (2.1 Å from the guest), C (3.0 Å from the guest). An atom of C (3.0 Å from the guest) lies off the sites, 1.54 Å from an atom of C."}, "G": {"energy, eV": 2.54, "form": "The guest is on a site of C, 0.49 Å from its centre. Empty or shared sites: C (2.7 Å from the guest), C (2.7 Å from the guest). An atom of C (3.3 Å from the guest) lies off the sites, 1.49 Å from an atom of C."}}, "hops": [{"from": "B", "to": "C", "in which": "an atom of C moves 2.78 Å", "top, eV": 3.09}, {"from": "C", "to": "B", "in which": "an atom of C moves 2.78 Å", "top, eV": 3.09}, {"from": "B", "to": "D", "in which": "the guest moves 0.97 Å", "top, eV": 1.58}, {"from": "D", "to": "E", "in which": "the guest moves 0.94 Å", "top, eV": 1.51}, {"from": "E", "to": "F", "in which": "an atom of C moves 1.67 Å", "top, eV": 2.87}, {"from": "F", "to": "G", "in which": "the guest moves 0.92 Å", "top, eV": 3.23}, {"from": "G", "to": "F", "in which": "the guest moves 0.92 Å", "top, eV": 3.23}, {"from": "F", "to": "E", "in which": "an atom of C moves 1.67 Å", "top, eV": 2.87}, {"from": "E", "to": "D", "in which": "the guest moves 0.94 Å", "top, eV": 1.51}, {"from": "D", "to": "B", "in which": "the guest moves 0.97 Å", "top, eV": 1.58}, {"from": "B", "to": "B", "in which": "the guest moves 1.09 Å", "top, eV": 1.25}]}, "notes_on_the_results": {"doubts": ["The host's atoms are arranged otherwise in the lowest pair than round the lone vacancy. The other methods take r²SCAN's choice for each, which may itself make their binding energies differ."]}, "run_times": ["r²SCAN relaxation of the perfect supercell, in our DFT code (128 atoms): 54 s on 16 vCPUs (AMD EPYC).", "r²SCAN single points at the full cutoff, on the fine mesh with a search for lower electronic states, and on the coarse mesh, in our DFT code, 8 runs (127 to 128 atoms): 33 to 59 s each on one H100.", "single points in PBEsol, RPBE, optB86b-vdW, in our DFT code, 4 runs (127 to 128 atoms): 10 to 56 s each on one H100.", "relaxations of a reference crystal or molecule in each functional, in our DFT code, 8 runs (1 to 8 atoms): 9 to 29 s each on 8 vCPUs (AMD EPYC, AMD EPYC 9755, Intel Xeon, Intel Xeon 6975P-C).", "a search for forms and paths with the learned potential PET-OMat-S 1.0, which only proposes structures (127 atoms): 1,241 s on 8 vCPUs (Intel Xeon).", "a stretch of the search for the lowest path, which is many r²SCAN relaxations and elastic bands, in our DFT code (127 atoms): 581 s on one H100.", "a search for single sites' forms with the learned potential PET-OMat-S 1.0, which only proposes structures, 2 runs (127 to 128 atoms): 101 to 516 s each on 4 vCPUs (AMD EPYC).", "r²SCAN relaxations of one site, in our DFT code, 2 runs (127 to 128 atoms): 56 to 319 s each on 8 vCPUs (AMD EPYC, AMD EPYC 9755)."]}